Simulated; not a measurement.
{"reaction": "SiF3(NMe2) → SiF2(NMe2) + F", "what": "Loss of F from (dimethylamino)trifluorosilane as a radical, in the gas", "ligands": {"NMe2": "dimethylamido"}, "about": "Each species is calculated as one uncharged molecule in vacuum, in its lowest form found, whatever its form in a real solid, liquid or vapour. Molecules are chosen to fill series, and some have never been made.", "series": ["Loss of X from Si(NMe2)X3 as a radical, in the gas", "Loss of F from SiF3Z as a radical, in the gas", "Loss of F from SiFₙ(NMe2)₄₋ₙ as a radical, in the gas"], "method": {"program": "The DFT code, in Gaussian basis sets, with all electrons and scalar relativity (X2C).", "structures": "Shapes, conformers and spins were searched with the learned potential OrbMol-v2. The lowest few of each spin were then relaxed in PBE0-D3(BJ), which also gave the harmonic vibrations. That used x2c-TZVPPall on C and H, and the energies' basis on other atoms.", "energies": "Single points on those structures, each with a search for lower electronic states, in x2c-TZVPPall (quadruple zeta from K on) with added diffuse functions, and with no counterpoise correction. Open shells are unrestricted, and so is a singlet where that lowers it. Each species has the spin that is lowest in ωB97M-V, which is the main method. ωB97M(2) is a double hybrid.", "CCSD(T)": "On restricted Hartree–Fock orbitals, in x2c-TZVPPall, plus MP2's change on going to x2c-QZVPPall with added diffuse functions. Hf to Hg instead have cc-pwCVTZ-PP and cc-pwCVQZ-PP, with core potentials. The valence is correlated, with any shells just under it, and the rest is frozen. It isn't extrapolated to a complete basis.", "thermal_terms": "An ideal gas at 1 bar, of rigid rotors with PBE0-D3(BJ)'s unscaled harmonic vibrations. The entropy of modes under about 100 cm⁻¹ is damped by Grimme's formula. Only one conformer counts, so entropies and free energies of floppy molecules are rough. All the methods share these terms, and the spin–orbit shift.", "charges_and_bond_orders": "Intrinsic charges and spin populations come from the DFT code's own form of intrinsic atomic orbitals, and bond orders are Wiberg–Mayer indices in similar orbitals.", "spin_orbit_coupling": "Only degenerate radicals' first-order lowering is counted, from their PBE0 orbitals, or for a free atom from the DFT code's built-in PBE atom."}, "check_against_measurements": "On 36 measured main-group bond enthalpies (nearly all to H, halogens or alkyls, and none of them to Ga or In), ωB97M-V is off by a mean of 10 kJ/mol (3.1%), and passes the marks that were set beforehand. Its changes between like molecules are 18% off, and 40 of the 40 clear ones have the right sign. The other methods' mean errors are PBE0-D3(BJ) 4.7% on 39, r²SCAN-D4 5.4% on 39, ωB97M(2) 3.3%, CCSD(T) 3.3% on 38. Cases that the two ωB97M functionals were probably fitted to don't count for those.", "check_of_the_search": "Of 139 random reactions that were searched again, with 2.5 times the effort and other random starts, 0 of 263 species and 2 of 32 saddles came out over 4 kJ/mol lower. The largest fall in a barrier was 41 kJ/mol (13%). The reaction enthalpies moved by a mean of 0.1 kJ/mol (0.04%). That leaves out 1 whose repeat hadn't ended.", "products_less_reactants": {"enthalpy_at_298_K_kJ_per_mol": {"ωB97M-V": 679.0, "PBE0-D3(BJ)": 650.2, "r²SCAN-D4": 658.3, "ωB97M(2)": 674.5, "CCSD(T)": 682.5}, "agreement": "The 5 values agree on its sign. They span 32 kJ/mol, or 5% of ωB97M-V's.", "its_parts_kJ_per_mol": {"ωB97M-V electronic energy": 687.4, "spin–orbit shift": -1.7, "PBE0-D3(BJ) zero-point energy": -10.9, "heating to 298 K": 4.2}, "PBE0-D3(BJ)_entropy_at_298_K_J_per_mol_K": 151, "ωB97M-V_Gibbs_energy_at_1_bar_kJ_per_mol": {"298 K": 634, "500 K": 603, "700 K": 571}, "D3(BJ)_dispersion's_part_of_PBE0's_value_kJ_per_mol": 1.5}, "the_broken_bond_in_PBE0-D3(BJ)": {"ligand": "F", "distances_Å": {"Si–F": 1.581}, "bond_order": 0.67, "relaxed_force_constant_N_per_m": 559, "ligand's_intrinsic_charge_e": -0.56, "ligand's_Bader_charge_e": -0.85, "electronic_energy_to_part_the_unrelaxed_fragments_kJ_per_mol": 663, "their_relaxation_afterwards_kJ_per_mol": {"the rest": -5, "the ligand": 0}}, "ceilings_on_the_rate": {"method": "A rough ceiling, as no path was searched: the equilibrium constant, times the rate at which the two products would rejoin if every collision of hard spheres 5 Å across did so, and at most kT/h. A barrier to rejoining, a change of spin or the need to line up makes the real rate lower, perhaps by powers of ten. It's the forward rate alone, in the high-pressure limit, so a small molecule at a reactor's pressure can be far slower, and a surface far faster. The rates aren't checked against measurements, and an error of 10 kJ/mol changes one 8-fold at 300 °C. The methods share their entropies, whose error can be tenfold too, and isn't in the spread.", "200 °C": {"log10_of_the_rate_per_s": {"ωB97M-V": -57.0, "PBE0-D3(BJ)": -53.9, "r²SCAN-D4": -54.7, "ωB97M(2)": -56.5, "CCSD(T)": -57.4}, "spread_across_methods_in_powers_of_ten": 3.6, "in_ωB97M-V": {"set_by": "the products' parting", "ΔH_kJ_per_mol": 680, "log10_of_the_prefactor_of_exp(−ΔH/RT)_per_s": 18.0}}, "300 °C": {"log10_of_the_rate_per_s": {"ωB97M-V": -44.0, "PBE0-D3(BJ)": -41.3, "r²SCAN-D4": -42.1, "ωB97M(2)": -43.5, "CCSD(T)": -44.3}, "spread_across_methods_in_powers_of_ten": 2.9, "in_ωB97M-V": {"set_by": "the products' parting", "ΔH_kJ_per_mol": 680, "log10_of_the_prefactor_of_exp(−ΔH/RT)_per_s": 18.0}}, "400 °C": {"log10_of_the_rate_per_s": {"ωB97M-V": -34.8, "PBE0-D3(BJ)": -32.5, "r²SCAN-D4": -33.2, "ωB97M(2)": -34.4, "CCSD(T)": -35.0}, "spread_across_methods_in_powers_of_ten": 2.5, "in_ωB97M-V": {"set_by": "the products' parting", "ΔH_kJ_per_mol": 681, "log10_of_the_prefactor_of_exp(−ΔH/RT)_per_s": 18.0}}}, "species": [{"species": "SiF3(NMe2)", "name": "(dimethylamino)trifluorosilane", "formula": "C2H6F3NSi", "spin": "singlet", "starts_relaxed": {"by the learned potential": 16, "by DFT, until clearly higher": 1}, "in_PBE0-D3(BJ)": {"bonds_to_the_centre": [{"ligand": "F", "count": 3, "distances_Å": {"Si–F": 1.576}, "bond_order": 0.68, "relaxed_force_constant_N_per_m": 573, "ligand's_intrinsic_charge_e": -0.55}, {"ligand": "NMe2", "count": 1, "distances_Å": {"Si–N": 1.671}, "bond_order": 0.89, "relaxed_force_constant_N_per_m": 526, "ligand's_intrinsic_charge_e": -0.33}], "angles_degrees": {"F–Si–F": [105, 110], "F–Si–N": [110, 116]}, "centre's_charge_e": {"intrinsic": 1.99, "Bader": 3.29}, "dipole_moment_D": 2.89, "highest_filled_level_eV": -7.3, "orbital_gap_eV": 6.99, "zero_point_energy_kJ_per_mol": 243.2, "entropy_at_298_K_J_per_mol_K": 374, "strongest_harmonic_infrared_bands_[cm⁻¹,km/mol]": [[882, 135], [953, 188], [985, 179], [1054, 170], [3012, 116]], "atoms_Å": "Si 0.000 0.000 0.000; F -1.143 0.757 -0.778; F -0.592 -0.678 1.294; F 0.426 -1.197 -0.942; C 2.130 0.813 1.509; N 1.216 1.068 0.416; C 1.607 2.167 -0.440; H 3.129 0.547 1.146; H 2.223 1.703 2.140; H 1.766 -0.002 2.135; H 0.866 2.332 -1.222; H 1.688 3.091 0.143; H 2.576 1.982 -0.918"}}, {"species": "SiF2(NMe2)", "name": "(dimethylamido)difluorosilicon", "formula": "C2H6F2NSi", "spin": "doublet", "⟨S²⟩_in_ωB97M-V": 0.752, "starts_relaxed": {"by the learned potential": 24, "by DFT, until clearly higher": 1}, "in_PBE0-D3(BJ)": {"bonds_to_the_centre": [{"ligand": "F", "count": 2, "distances_Å": {"Si–F": 1.598}, "bond_order": 0.69, "relaxed_force_constant_N_per_m": 499, "ligand's_intrinsic_charge_e": -0.56}, {"ligand": "NMe2", "count": 1, "distances_Å": {"Si–N": 1.703}, "bond_order": 0.96, "relaxed_force_constant_N_per_m": 416, "ligand's_intrinsic_charge_e": -0.28}], "angles_degrees": {"F–Si–F": [108], "F–Si–N": [108]}, "centre's_charge_e": {"intrinsic": 1.4, "Bader": 2.42}, "centre's_intrinsic_spin_population": 0.73, "dipole_moment_D": 2.85, "highest_filled_level_eV": -6.13, "orbital_gap_eV": 3.78, "zero_point_energy_kJ_per_mol": 232.3, "entropy_at_298_K_J_per_mol_K": 366, "strongest_harmonic_infrared_bands_[cm⁻¹,km/mol]": [[843, 125], [913, 147], [1025, 118], [3010, 134], [3059, 56]], "atoms_Å": "Si 0.000 0.000 0.000; F -0.742 -1.415 -0.042; F -1.105 1.143 0.159; C 1.461 -0.851 -2.168; N 0.760 0.226 -1.507; C 1.119 1.544 -1.981; H 1.156 -1.815 -1.761; H 1.223 -0.848 -3.237; H 2.549 -0.758 -2.065; H 0.567 2.311 -1.438; H 2.192 1.743 -1.870; H 0.868 1.638 -3.043"}}, {"species": "F", "name": "fluorine atom", "formula": "F", "smiles": "[F]", "spin": "doublet", "⟨S²⟩_in_ωB97M-V": 0.752}], "run_times": ["search over shapes, conformers and spins, with the learned potential OrbMol-v2, 2 runs (12 to 13 atoms): 19 to 27 s each on 4 vCPUs (AMD EPYC).", "PBE0-D3(BJ) relaxations and vibrations, in the DFT code, 3 runs (1 to 13 atoms): 4 to 131 s each on 4 vCPUs (AMD EPYC).", "single points in four functionals, with PBE0's charges and bond orders, in the DFT code, 3 runs (1 to 13 atoms): 3 to 85 s each on 4 vCPUs (AMD EPYC).", "CCSD(T) in a triple-zeta basis, and MP2 in a quadruple-zeta one, in the DFT code, 2 runs (12 to 13 atoms): 88 to 235 s each on 16 vCPUs (AMD EPYC).", "CCSD(T) in a triple-zeta basis, and MP2 in a quadruple-zeta one, in the DFT code (1 atoms): 4 s on 4 vCPUs (AMD EPYC).", "PBE0-D3(BJ) single points of the two unrelaxed fragments, in the DFT code (12 atoms): 7 s on 4 vCPUs (AMD EPYC)."]}